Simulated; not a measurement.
{"material": "amorphous SiO₂/largely crystalline HfO₂ with an oxide layer of 75% Tb and 25% Y", "family": "dipole layers between amorphous silica and largely crystalline hafnia", "design": {"dopant": "Tb", "codopant": "Y", "share": 25}, "added_cations_1e14_per_cm2": {"Tb": 5.44, "Y": 1.81}, "method": "Learned potentials made this structure. NEP89 quenched the two films, and PET-MAD relaxed them, and then, with every mass set to 25 u, melted the middle of the stack at 5000 K, held it at 3200 K for 4.5 ps, cooled it to 1400 K in 9 ps and then to 100 K, and relaxed it. r²SCAN in our DFT code at 500 eV (PAW, Γ point, dipole correction) then relaxed it for up to 12 steps, towards 0.12 eV/Å. Atoms tagged 0 stayed where the potentials put them, and those tagged 2 moved as one body. The undoped stacks' and crystalline oxides' values were calculated beforehand in our DFT code, with the same PAW files. A threshold shift is the vacuum step of a blank, which is the same stack with a layer of HfO₂, less this stack's. The learned potential is poor for open 4f shells, so it melted Y in place of Tb, and only the DFT relaxation tells the two apart. There Tb is trivalent, with its 4f electrons held in the core, so their levels are left out of the gap.", "check_against_measurements": "This method missed its check: for six elements, differences between mean shifts were 0.32 V off, where 0.25 was allowed and predicting no change gives 0.44. That supports a large change's direction, and not its size. The other quantities are unchecked. No measured shift was compared for Tb. Measured with Y alone, in other stacks: −0.14 V for 0.1 nm of its oxide, and −0.22 V for 0.7 nm (Zheng et al., IEEE Transactions on Electron Devices, 2022).", "limits": "There is no silicon channel, gate metal or fixed charge, and the layer was put at the interface by hand. The potentials have no explicit long-range electrostatics. PET-MAD's energies favour large dipoles more than r²SCAN's do, so it probably exaggerates differences between layers. The slab's free faces can set its gap. The melt's height is fixed by an assumed volume for each oxide, which the added thickness mostly repeats.", "note": "This is one small glass. Its step scatters from glass to glass by 0.6 to 1.2 V, depending on the layer, so only the mean of many is a prediction. A state's shares are as our DFT code divides it among the atoms, and another division would give other shares.", "caution": "Some of these results are doubtful; see the notes after them.", "zero_of_the_shifts": "The blank only adds HfO₂ to HfO₂, which should shift nothing, yet its vacuum step lies 0.26 ± 0.05 V from that of the stack with no layer, for an unknown cause. So the zero of these shifts is unsure by about that much, and those from the blank were mostly more negative than the measured ones.", "threshold_shift_of_all_cells_V": {"mean": -0.45, "standard_error": 0.07, "cells": 126, "mean_from_the_stack_with_no_layer": -0.193}, "r2SCAN": {"vacuum_step_hafnia_less_silica_eV": 0.472, "slab_gap_eV": 3.627, "highest_filled_state_shares": {"Si": 0.0, "O": 0.95, "Hf": 0.04, "Tb": 0.0, "Y": 0.0}, "lowest_empty_state_shares": {"Si": 0.24, "O": 0.71, "Hf": 0.0, "Tb": 0.05, "Y": 0.0}, "threshold_shift_V": -2.072, "largest_force_left_eV_per_angstrom": 0.103, "dopants": {"Tb": {"effective_coordination_number": 4.92, "oxygen_bond_angstrom": 2.231, "share_of_its_oxygens_on_Si": 0.5, "share_of_its_oxygens_on_Hf": 0.62}, "Y": {"effective_coordination_number": 6.04, "oxygen_bond_angstrom": 2.284, "share_of_its_oxygens_on_Si": 0.09, "share_of_its_oxygens_on_Hf": 0.73}}, "Si_O_Si_bridges": 42, "oxygens_on_one_Si": 12, "O_O_bonds": 0}, "structure_from_the_learned_potentials": {"cell_angstrom": [10.5, 10.5, 29.0], "elements": "Si Si Si Si O Si O O O O O O O O Si O Si O O O O Si Si O Si O Si Si O Si O Si O O Si O O Si Si O Si O O O Si O Si O O O O O O O O Si O O O Si O O O O O O Si O O O Si O O O O Hf Hf Hf O O Hf O Hf O Hf O O Hf O O Hf Hf O O Hf Hf O O Hf Hf O O O O Hf O O Hf O Hf O O Hf O O O O O O O Hf O O O O Hf Hf O O O O O Hf Hf O O O O O O O O Hf Hf O O O Tb O O O Y Tb O Y O Tb O Tb Tb O O Tb O", "tags": "10110101010010101001100110010000001010010001110011011111001011010101111012222222211112211112212111111122111221212121221211121121221112221212222211111111111111111111", "positions_angstrom": [[8.315, 0.007, 11.21], [0.029, 0.477, 6.102], [5.32, 1.066, 11.072], [1.932, 2.149, 9.839], [0.359, 4.674, 5.463], [9.504, 2.756, 10.815], [9.82, 3.483, 7.485], [2.728, 8.612, 9.987], [0.684, 6.24, 7.672], [8.828, 9.241, 12.092], [0.181, 1.954, 5.45], [3.672, 9.9, 7.754], [0.08, 7.625, 9.745], [10.15, 7.222, 5.474], [4.571, 3.687, 9.424], [7.643, 7.976, 5.552], [10.324, 6.187, 9.024], [6.54, 6.491, 7.35], [8.519, 3.264, 5.182], [4.676, 10.391, 10.116], [0.974, 5.802, 16.035], [5.299, 6.483, 8.362], [2.772, 0.63, 7.153], [1.293, 4.86, 12.653], [1.142, 8.717, 10.286], [7.267, 3.893, 7.404], [9.726, 9.904, 8.623], [4.647, 3.685, 15.125], [4.418, 3.445, 7.853], [9.18, 8.419, 5.978], [9.658, 9.838, 5.302], [4.358, 3.107, 6.283], [4.987, 6.878, 5.271], [2.139, 1.494, 8.381], [0.037, 5.262, 11.806], [1.559, 10.446, 6.31], [5.928, 5.664, 18.314], [0.732, 6.16, 6.042], [6.57, 6.749, 5.761], [5.104, 7.962, 9.049], [3.713, 6.039, 5.934], [9.44, 8.628, 7.597], [3.912, 6.239, 7.538], [5.4, 2.518, 10.234], [4.061, 9.216, 9.195], [3.019, 3.465, 10.05], [8.556, 4.02, 8.359], [9.779, 0.637, 7.546], [6.797, 0.486, 11.442], [0.915, 8.805, 11.925], [2.232, 6.563, 5.541], [0.419, 2.692, 10.048], [5.238, 5.215, 9.484], [9.572, 8.439, 17.945], [8.388, 3.146, 9.704], [9.971, 8.217, 12.711], [7.074, 5.351, 5.111], [8.817, 5.601, 8.682], [9.428, 3.967, 11.973], [9.993, 3.36, 5.873], [0.386, 5.246, 10.211], [4.466, 1.25, 12.418], [3.708, 4.437, 5.586], [0.6, 10.004, 9.472], [3.584, 1.677, 6.194], [4.16, 2.176, 15.553], [7.146, 3.866, 5.78], [4.452, 4.677, 16.384], [10.066, 8.218, 14.272], [8.493, 10.098, 9.643], [3.742, 9.057, 15.673], [5.812, 2.971, 5.549], [2.652, 0.249, 18.11], [0.821, 6.69, 23.836], [7.824, 6.69, 23.829], [4.324, 0.071, 22.358], [6.073, 2.736, 23.459], [7.823, 0.073, 22.36], [6.073, 4.206, 22.066], [9.576, 6.735, 21.873], [9.572, 2.735, 23.466], [7.773, 0.388, 20.227], [4.473, 9.557, 18.429], [3.189, 8.302, 17.048], [0.773, 9.752, 18.408], [6.075, 6.734, 21.873], [9.574, 4.206, 22.075], [4.378, 4.286, 18.451], [6.198, 8.421, 18.249], [4.297, 5.51, 20.25], [7.831, 9.644, 18.535], [7.824, 5.321, 22.356], [7.819, 3.883, 23.886], [0.821, 5.638, 20.259], [0.824, 5.323, 22.362], [9.566, 1.376, 16.56], [7.76, 2.962, 19.977], [8.335, 5.349, 15.736], [2.242, 1.486, 16.064], [2.584, 1.694, 19.684], [4.306, 2.857, 19.946], [9.314, 2.893, 17.907], [2.57, 1.486, 21.876], [2.572, 9.459, 22.075], [9.504, 1.966, 19.858], [9.62, 0.457, 18.526], [1.96, 1.77, 13.922], [0.821, 0.073, 22.362], [6.075, 1.483, 21.876], [6.145, 7.002, 19.76], [2.57, 6.737, 21.878], [3.742, 4.442, 14.025], [4.323, 5.322, 22.357], [9.621, 5.747, 18.137], [4.325, 6.688, 23.832], [3.869, 7.905, 14.572], [9.572, 9.458, 22.07], [4.324, 3.881, 23.884], [4.299, 0.291, 20.175], [6.074, 9.455, 22.069], [6.083, 1.811, 19.789], [0.645, 0.108, 16.497], [7.861, 5.669, 20.176], [0.823, 1.441, 23.837], [7.99, 0.009, 16.645], [9.645, 6.955, 19.712], [2.573, 2.735, 23.462], [0.678, 2.697, 16.124], [7.822, 9.132, 23.886], [0.82, 9.133, 23.887], [0.987, 0.262, 20.192], [0.832, 2.824, 19.709], [2.577, 6.719, 19.798], [2.572, 7.986, 23.463], [4.324, 9.13, 23.886], [0.824, 3.883, 23.889], [4.952, 9.954, 16.276], [7.824, 1.44, 23.836], [1.073, 8.055, 19.455], [4.322, 1.439, 23.831], [2.573, 4.208, 22.073], [9.573, 1.486, 21.879], [6.074, 7.984, 23.459], [9.572, 7.984, 23.459], [4.176, 8.037, 19.733], [6.059, 0.443, 18.317], [6.019, 2.966, 17.912], [8.167, 3.939, 14.259], [2.735, 10.167, 15.054], [9.197, 1.351, 11.546], [6.156, 3.412, 14.67], [9.719, 6.971, 16.125], [2.712, 3.25, 12.605], [9.761, 6.644, 12.201], [0.829, 4.224, 17.796], [2.76, 2.824, 17.849], [3.016, 6.238, 15.8], [2.191, 1.268, 11.136], [2.632, 0.02, 12.923], [7.763, 4.484, 18.204], [8.348, 2.084, 15.16], [7.966, 8.139, 19.971], [6.256, 1.327, 16.197], [2.727, 5.568, 18.139]]}, "structure_after_r2SCAN": {"cell_angstrom": [10.5, 10.5, 29.0], "elements": "Si Si Si Si O Si O O O O O O O O Si O Si O O O O Si Si O Si O Si Si O Si O Si O O Si O O Si Si O Si O O O Si O Si O O O O O O O O Si O O O Si O O O O O O Si O O O Si O O O O Hf Hf Hf O O Hf O Hf O Hf O O Hf O O Hf Hf O O Hf Hf O O Hf Hf O O O O Hf O O Hf O Hf O O Hf O O O O O O O Hf O O O O Hf Hf O O O O O Hf Hf O O O O O O O O Hf Hf O O O Tb O O O Y Tb O Y O Tb O Tb Tb O O Tb O", "tags": "10110101010010101001100110010000001010010001110011011111001011010101111012222222211112211112212111111122111221212121221211121121221112221212222211111111111111111111", "positions_angstrom": [[8.408, -0.007, 11.23], [0.029, 0.477, 6.102], [5.442, 1.076, 10.997], [2.005, 2.12, 9.872], [0.359, 4.674, 5.463], [9.604, 2.754, 10.786], [9.82, 3.483, 7.485], [2.768, 8.589, 9.916], [0.684, 6.24, 7.672], [8.954, 9.23, 12.102], [0.181, 1.954, 5.45], [3.672, 9.9, 7.754], [0.068, 7.65, 9.725], [10.15, 7.222, 5.474], [4.642, 3.669, 9.413], [7.643, 7.976, 5.552], [10.327, 6.202, 9.021], [6.54, 6.491, 7.35], [8.519, 3.264, 5.182], [4.754, 10.376, 10.093], [1.792, 5.97, 15.918], [5.299, 6.483, 8.362], [2.772, 0.63, 7.153], [1.474, 4.82, 12.595], [1.19, 8.718, 10.227], [7.267, 3.893, 7.404], [9.726, 9.904, 8.623], [5.341, 3.78, 14.911], [4.418, 3.445, 7.853], [9.18, 8.419, 5.978], [9.658, 9.838, 5.302], [4.358, 3.107, 6.283], [4.987, 6.878, 5.271], [2.139, 1.494, 8.381], [0.231, 5.262, 11.753], [1.559, 10.446, 6.31], [6.797, 5.817, 18.168], [0.732, 6.16, 6.042], [6.57, 6.749, 5.761], [5.138, 7.967, 9.025], [3.713, 6.039, 5.934], [9.44, 8.628, 7.597], [3.912, 6.239, 7.538], [5.549, 2.488, 10.104], [4.102, 9.219, 9.18], [3.13, 3.409, 10.086], [8.556, 4.02, 8.359], [9.779, 0.637, 7.546], [6.883, 0.46, 11.443], [1.034, 8.798, 11.854], [2.232, 6.563, 5.541], [0.502, 2.705, 10.002], [5.278, 5.21, 9.466], [10.455, 8.577, 17.859], [8.448, 3.145, 9.707], [10.15, 8.231, 12.686], [7.074, 5.351, 5.111], [8.817, 5.601, 8.682], [9.611, 3.985, 11.903], [9.993, 3.36, 5.873], [0.503, 5.28, 10.153], [4.571, 1.359, 12.299], [3.708, 4.437, 5.586], [0.632, 9.996, 9.414], [3.584, 1.677, 6.194], [4.911, 2.266, 15.35], [7.146, 3.866, 5.78], [5.304, 4.761, 16.193], [10.409, 8.312, 14.22], [8.519, 10.073, 9.658], [4.643, 9.186, 15.502], [5.812, 2.971, 5.549], [3.536, 0.403, 17.958], [1.744, 6.821, 23.711], [8.748, 6.821, 23.704], [5.247, 0.202, 22.233], [6.996, 2.867, 23.334], [8.747, 0.204, 22.235], [6.997, 4.337, 21.941], [10.499, 6.866, 21.748], [10.496, 2.866, 23.34], [8.682, 0.533, 20.096], [5.378, 9.674, 18.283], [4.102, 8.461, 16.905], [1.66, 9.877, 18.3], [6.998, 6.865, 21.748], [10.497, 4.337, 21.95], [5.28, 4.413, 18.305], [7.103, 8.558, 18.128], [5.208, 5.645, 20.116], [8.728, 9.786, 18.423], [8.747, 5.452, 22.231], [8.743, 4.014, 23.761], [1.746, 5.758, 20.121], [1.747, 5.454, 22.236], [10.435, 1.538, 16.465], [8.636, 3.103, 19.865], [9.064, 5.484, 15.807], [3.098, 1.573, 16.085], [3.5, 1.831, 19.589], [5.222, 3.007, 19.838], [10.206, 3.032, 17.825], [3.493, 1.618, 21.751], [3.496, 9.59, 21.95], [10.378, 2.106, 19.748], [10.523, 0.598, 18.41], [2.328, 1.734, 13.938], [1.745, 0.204, 22.236], [6.998, 1.614, 21.751], [7.041, 7.128, 19.636], [3.493, 6.868, 21.753], [4.288, 4.489, 13.903], [5.247, 5.453, 22.232], [10.535, 5.886, 18.053], [5.248, 6.819, 23.706], [4.672, 8.015, 14.412], [10.496, 9.589, 21.945], [5.248, 4.012, 23.759], [5.201, 0.422, 20.031], [6.998, 9.586, 21.944], [6.978, 1.948, 19.671], [1.484, 0.201, 16.376], [8.762, 5.815, 20.043], [1.746, 1.572, 23.711], [8.88, 0.16, 16.53], [10.542, 7.098, 19.617], [3.496, 2.866, 23.336], [1.585, 2.834, 16.136], [8.745, 9.263, 23.761], [1.744, 9.264, 23.762], [1.921, 0.368, 20.068], [1.735, 2.932, 19.602], [3.492, 6.848, 19.686], [3.495, 8.116, 23.338], [5.247, 9.261, 23.76], [1.747, 4.014, 23.764], [5.88, 10.052, 16.091], [8.747, 1.571, 23.71], [1.991, 8.173, 19.306], [5.246, 1.57, 23.705], [3.497, 4.339, 21.947], [10.496, 1.617, 21.754], [6.997, 8.115, 23.334], [10.496, 8.115, 23.334], [5.078, 8.175, 19.587], [6.946, 0.573, 18.183], [6.893, 3.093, 17.768], [8.829, 4.165, 14.23], [3.616, 10.309, 14.954], [9.295, 1.344, 11.507], [6.821, 3.564, 14.33], [10.504, 7.073, 16.099], [3.022, 3.264, 12.675], [9.946, 6.627, 12.23], [1.725, 4.375, 17.77], [3.687, 2.963, 17.764], [3.855, 6.381, 15.726], [2.231, 1.196, 11.131], [2.868, -0.01, 12.935], [8.65, 4.628, 18.063], [9.121, 2.335, 15.167], [8.861, 8.286, 19.862], [7.11, 1.466, 16.088], [3.636, 5.721, 17.995]]}, "notes_on_the_results": {"known_limit": "Where our DFT code holds a lanthanide's 4f shell in the core, it uses pslibrary's PAW files with an added f projector. That projector was set by agreement with VASP, so a repeat in VASP isn't wholly independent. "}, "run_times": ["melt and quench of 2 cells with the learned potential PET-MAD, 64 runs (164 atoms): 2,499 to 4,549 s each on 4 vCPUs (AMD EPYC, Intel Xeon).", "r²SCAN relaxation in our DFT code, 127 runs (164 atoms): 147 to 1,082 s each on 16 vCPUs (AMD EPYC, Intel Xeon).", "HSE06 single point in our DFT code, 4 runs (164 atoms): 562 to 1,181 s each on 16 vCPUs (AMD EPYC, Intel Xeon)."]}